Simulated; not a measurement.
{"formula": "MoBr3", "space_group": "Pmmn", "property": "relaxed structure and ground state", "method": {"name": "PBEsol", "program": "VASP 6.6.1", "in_general": "The crystal is relaxed with density functional theory in VASP, a plane-wave PAW code, using PBEsol, a GGA functional, with spin. DFT starts from a learned potential's guess (PET-MAD or PET-OMat) where that lies near the starting structure, and from the starting structure too where the guess goes far. A few collinear magnetic orders are tried wherever a moment survives, and the relaxation keeps the starting symmetry unless such an order lowers it. All this is at 0 K, for perfectly ordered crystals, without zero-point energy, spin–orbit coupling, a Hubbard U or long-range dispersion forces. VASP gives the energies, forces and stresses, and our own optimiser moves the atoms and the cell, with the stress corrected for the finite cutoff."}, "structure": {"origin_choice": 2, "cell": {"a": 5.994, "b": 11.719, "c": 6.791}, "sites": [["Mo", "4f", 0.0263, 0.25, 0.2437], ["Br", "2a", 0.25, 0.25, 0.925], ["Br", "2b", 0.25, 0.75, 0.4634], ["Br", "4e", 0.25, 0.0899, 0.4028], ["Br", "4e", 0.25, 0.6031, 0.9025]], "relaxed_in": "PBEsol", "starting_structure": "a measured one from the Crystallography Open Database", "before_relaxation": {"space_group": "Pmmn", "origin_choice": 2, "cell": {"a": 6.077, "b": 11.442, "c": 6.605}, "sites": [["Mo", "4f", 0.0135, 0.25, 0.2461], ["Br", "2a", 0.25, 0.25, 0.9273], ["Br", "2b", 0.25, 0.75, 0.4427], ["Br", "4e", 0.25, 0.0896, 0.4069], ["Br", "4e", 0.25, 0.5955, 0.9082]]}}, "values": {"volume_Å3_per_atom": 29.81, "density_g_per_cm3": 4.67, "formation_energy_eV_per_atom": -0.551, "band_gap_eV": 1.13, "least_direct_gap_eV": 1.17, "magnetic_order": "antiferromagnetic", "net_spin_moment_μB_per_formula_unit": 0.0, "largest_atomic_spin_moment_μB": 1.45}, "measured": ["Measured at 298 K: a = 6.077 Å, b = 11.442 Å and c = 6.605 Å (Merlino et al., Chemistry of Materials, 2004; COD 4000455). The relaxed volume is 3.9% larger. In the measured cell, the relaxed fractional coordinates put every atom within 0.14 Å of its measured place. One Mo atom's nearest Mo in the measured crystal lies at 2.87 Å, and in the relaxed one those two lie 2.68 Å apart. Either the calculation or the measurement may be at fault, since published coordinates are often much less sure than the cell."], "notes_on_the_results": {"notes": ["Relaxed MoBr₃: space group Pmmn, 16 atoms in the primitive cell, 29.81 Å³ per atom, 4.67 g/cm³", "Neighbours: Mo has 6 Br (3 at 2.55 and 3 at 2.59 Å) and 1 Mo at 2.68 Å [MoBr₆ octahedron, angles 83 to 95°]. Br1 has 2 Mo at 2.55 Å (64° apart). Br2 has 2 Mo at 2.59 Å (80° apart). Br3 has 2 Mo at 2.55 Å (64° apart). Br4 has 2 Mo at 2.59 Å (80° apart).", "The strongest bonds, judged by their lengths, form chains, and the shortest contact between those is Br–Br at 3.89 Å.", "DFT ends in this structure both from the starting structure and from a learned potential's guess.", "Formation energy: −0.551 eV per atom, from bcc Mo (space group Im-3m) and solid Br₂ (space group Cmce).", "Magnetism: antiferromagnetic, with no net moment. Spins are opposed in all of the Mo–Mo pairs at 2.68 Å and in all at 3.31 Å. The spins form alternating (110) layers, 2.4 to 2.9 Å apart. The moments within atomic spheres, whose radii are about 0.4 of each atom's shortest bond and so grow with it, are Mo ±1.45 μB.", "This is the lowest state found from 28 collinear starts. On one structure close to the final one, rougher runs with fewer k-points give the states these energies in meV per Mo, by the share of Mo–Mo pairs that are opposed: this order (all at 2.68 Å, all at 3.31 Å, all at 6.74 Å, none at 6.79 Å and all at 6.82 Å), −78; all at 2.68 Å, all at 3.31 Å, half at 6.74 Å, none at 6.79 Å and half at 6.82 Å, −77; all at 2.68 Å, all at 3.31 Å, all at 6.74 Å, all at 6.79 Å and none at 6.82 Å, −77; all at 2.68 Å, all at 3.31 Å, none at 6.74 Å, none at 6.79 Å and none at 6.82 Å, −77; parallel, 0. With each relaxed and with the full k-points, this state lies 61 meV per Mo below the state without moments. The list leaves out further states, from −61 up.", "Band gap (PBEsol): 1.13 eV, indirect, from Γ to the zone-boundary point k = (0.5, 0.5, 0.5). The least direct gap is 1.17 eV, at Γ. Here k is in the reciprocal axes of the conventional cell."]}, "run_times": {"this_calculation": ["VASP, PBEsol single point, 60 runs: from 24 s (16 atoms, 24 k-points, light settings) to 7.0 min (32 atoms, 12 k-points, spin-polarised, light settings) on 32 vCPUs, summing to 2.6 h.", "The learned potential PET-OMat, finite-difference Hessian to precondition DFT's relaxation, 17 runs: from 7 s to 11 s (both of those: 16 atoms) on 4 vCPUs (Intel Xeon), summing to 2.5 min.", "VASP, PBEsol relaxation, 17 runs: from 3.5 min (16 atoms, 24 k-points, spin-polarised, 4 steps) to 33 min (32 atoms, 12 k-points, spin-polarised, 10 steps) on 32 vCPUs, summing to 2.3 h.", "VASP, PBEsol single point with band energies (16 atoms, 48 k-points, bands at 108 k-points, spin-polarised): 9.0 min on 32 vCPUs (AMD EPYC).", "Together these used 160 vCPU-hours."]}}